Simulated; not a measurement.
{"formula": "Ca5V3O12F", "space_group": "P6_3/m", "property": "electric field gradients and quadrupole couplings", "method": {"name": "r²SCAN", "program": "dft", "known_error": "In our tests on 74 crystals, 83 quadrupole couplings of various elements lay typically 10% from the measured ones, and within 25% four times in five, though small ones can be far off."}, "notes": ["The gradients are for atoms at rest. Vzz is the tensor's principal value of largest size. A coupling is the size of eQVzz/h, for the isotope's tabulated quadrupole moment Q (Stone, IAEA, INDC(NDS)-0833, 2021). A site's number counts its element's sites in the structure's order.", "The remaining notes are on the crystal's structure and ground state.", "In our tests on thirteen oxides of pentavalent V, the gap in r²SCAN was from 13% narrower than the measured one to 30% wider, and more often wider."], "caution": "Some of these results are doubtful; see the notes after them.", "structure": {"cell": {"a": 9.74, "c": 6.943}, "sites": [["Ca", "4f", "1/3", "2/3", 0.0018], ["Ca", "6h", 0.2437, 0.006, 0.25], ["V", "6h", 0.4002, 0.3711, 0.25], ["O", "6h", 0.1706, 0.6769, 0.25], ["O", "6h", 0.5281, 0.1329, 0.25], ["O", "12i", 0.0883, 0.3358, 0.5568], ["F", "2a", 0, 0, 0.25]], "relaxed_in": "r²SCAN", "starting_structure": "a calculated one from the Alexandria database"}, "values": {"sites": {"Ca1": {"Vzz_1e21_V_per_m2": -3.45, "asymmetry": 0.0, "isotope": "43Ca", "quadrupole_coupling_size_MHz": 3.4, "highest_NQR_line_MHz": 0.728}, "Ca2": {"Vzz_1e21_V_per_m2": -2.89, "asymmetry": 0.56, "isotope": "43Ca", "quadrupole_coupling_size_MHz": 2.85, "highest_NQR_line_MHz": 0.591}, "V": {"Vzz_1e21_V_per_m2": -2.27, "asymmetry": 0.9, "Vzz_axis": "at right angles to c (towards a neighbouring O)", "isotope": "51V", "quadrupole_coupling_size_MHz": 2.85, "highest_NQR_line_MHz": 0.558}, "O1": {"Vzz_1e21_V_per_m2": 0.94, "asymmetry": 0.95, "isotope": "17O", "quadrupole_coupling_size_MHz": 0.584, "highest_NQR_line_MHz": 0.156}, "O2": {"Vzz_1e21_V_per_m2": 1.54, "asymmetry": 0.36, "isotope": "17O", "quadrupole_coupling_size_MHz": 0.955, "highest_NQR_line_MHz": 0.28}, "O3": {"Vzz_1e21_V_per_m2": -1.64, "asymmetry": 0.41, "isotope": "17O", "quadrupole_coupling_size_MHz": 1.01, "highest_NQR_line_MHz": 0.295}, "F": {"Vzz_1e21_V_per_m2": -2.34, "asymmetry": 0.0}}}, "ground_state": {"method": "r²SCAN", "program": "dft", "energy_above_hull_meV_per_atom": 0, "magnetic_order": "none"}, "notes_on_the_results": {"notes": ["By Löwdin's projections, V's d orbitals hold 3.31 electrons, and dxy + dx²−y² − (dxz + dyz)/2 − dz² is −0.02, with z along the axis of Vzz. These counts move charge from anions to cations, so they compare only between sites with like neighbours, and to about 0.03 electron. A positive imbalance makes Vzz more positive, but uneven p orbitals, which aren't counted, often outweigh it.", "Where the asymmetry is near 1, Vzz's sign and axis say little."]}, "run_times": {"this_property": ["r²SCAN single point with electric field gradients (42 atoms, 96 k-points): 13 s on 16 vCPUs (AMD EPYC).", "r²SCAN single point (42 atoms, 96 k-points): 31 s on 16 vCPUs (Intel Xeon).", "Together these used 12 vCPU-minutes."]}}